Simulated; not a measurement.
{"formula": "Ba3Pd2Pt7", "space_group": "R-3m", "property": "orbital make-up of the electronic states", "method": {"name": "r²SCAN, with Löwdin's projections of the states", "program": "our DFT code", "known_error": "In our tests on 61 crystals, our DFT code and VASP agreed within 0.05 eV on a centre and 1 point on a share nine times in ten, but another choice of orbitals often changes a share by 10 to 60% of itself, and typically moves a centre by 0.1 eV, or by 0.3 for an early metal's d and 0.7 for a metal's p."}, "notes": ["Our DFT code projects the states on free atoms' orbitals, made orthogonal by Löwdin's method, and our own script averages over energy, so counts and shares are approximate.", "A shell's centre is the mean energy of the middle 80% of its filled states, over all its element's atoms, and its marks are the means around their 10% and 90% points. Its count includes its share of the bonds, so a formally empty shell has one too.", "Energies are from the Fermi level, and states are counted down to −12 eV, or −17 for Ba 5p. A shell may have gaps between its marks, so its centre is a mean and needn't be a level. Weight in a distant band can pull a mark far out, and the centre too.", "Densities of states are of both spins, and are converged to about 5%, except beside narrow peaks and in dips. Those at the Fermi level are averaged over about 0.1 eV, so beside a steep edge they take in its tail.", "The rest of the states lies in shells that aren't named, such as most elements' outer s, or in no orbital, as between the atoms. Most metals' empty p shells aren't projected on, so their neighbours' counts and shares take in part of that weight.", "The empty d shell of Ba is projected on for the shares, and not for the counts.", "The d shell of Ba is wide enough to take in part of the neighbours' states, so its weight at the Fermi level can be too high.", "These states are calculated without spin–orbit coupling, which would split Ba 5p and Pt 5d."], "structure": {"cell": {"a": 5.56, "c": 27.211}, "sites": [["Ba", "3a", 0, 0, 0], ["Ba", "6c", 0, 0, 0.1408], ["Pd", "6c", 0, 0, 0.3312], ["Pt", "3b", 0, 0, 0.5], ["Pt", "18h", 0.1666, 0.8334, 0.251]], "relaxed_in": "r²SCAN", "starting_structure": "a calculated one from the Alexandria database"}, "values": {"filled_shells": {"Ba 5p": {"electrons_per_atom": 6.0, "centre_eV": -13.08, "lower_mark_eV": -13.8, "upper_mark_eV": -11.3}, "Pd 4d": {"electrons_per_atom": 9.4, "centre_eV": -2.41, "lower_mark_eV": -4.4, "upper_mark_eV": -0.9}, "Pt 5d": {"electrons_per_atom": 9.1, "centre_eV": -2.92, "lower_mark_eV": -4.8, "upper_mark_eV": -1.1}}, "states_at_the_fermi_level_per_eV_per_atom": 0.51, "mean_states_per_eV_per_atom_in_ranges_from_the_fermi_level": {"−1.5 to 0 eV": 1.01, "−0.3 to 0 eV": 0.47, "0 to 0.3 eV": 0.56, "0 to 1.5 eV": 0.38}, "shares_at_the_fermi_level_percent": {"Pt 5d": 67, "Pd 4d": 18, "Ba 5d": 5, "the rest": 10}, "states_at_the_fermi_level_per_eV_per_atom_of_its_element": {"Ba 5d": 0.11, "Pd 4d": 0.56, "Pt 5d": 0.59}}, "ground_state": {"method": "r²SCAN", "program": "our DFT code", "energy_above_hull_meV_per_atom": 0, "magnetic_order": "none"}, "notes_on_the_results": {"notes": ["Within 1.5 eV of the Fermi level the density of states, per eV and atom and averaged over about 0.1 eV, is highest (1.96) at the lower end of that range. Within 1.5 eV of the Fermi level it is lowest (0.24) at +0.70 eV."]}, "run_times": {"this_property": ["Our DFT code, r²SCAN single point with density of states, 2 runs (12 atoms, 8×8×8 k-mesh, 14×14×14 k-mesh for the density of states): 50 to 60 s each on 16 vCPUs (AMD EPYC).", "Of these, the runs added for the analysis of the shells (methods run: r²SCAN) used 13 vCPU-minutes.", "Of these, the runs added for the analysis of the Fermi level (methods run: r²SCAN) used 16 vCPU-minutes.", "A calculation may also rest on runs that weren't added for it."]}}